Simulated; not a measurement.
{"formula": "RhZn2Ga", "space_group": "P6_3/mmc", "property": "orbital make-up of the electronic states", "method": {"name": "r²SCAN, with Löwdin's projections of the states", "program": "our DFT code", "known_error": "In our tests on 61 crystals, our DFT code and VASP agreed within 0.05 eV on a centre and 1 point on a share nine times in ten, but another choice of orbitals often changes a share by 10 to 60% of itself, and typically moves a centre by 0.1 eV, or by 0.3 for an early metal's d and 0.7 for a metal's p."}, "notes": ["Our DFT code projects the states on free atoms' orbitals, made orthogonal by Löwdin's method, and our own script averages over energy, so counts and shares are approximate.", "A shell's centre is the mean energy of the middle 80% of its filled states, over all its element's atoms, and its marks are the means around their 10% and 90% points. Its count includes its share of the bonds, so a formally empty shell has one too.", "In our tests against measurement (in arXiv:1505.05245 and arXiv:2007.11150), r²SCAN put the d states of Zn and Cd 1.6 to 3.2 eV too high.", "Energies are from the Fermi level, and states are counted down to −12 eV, or −17 for Zn 3d, Ga 4s and Ga 4p. A shell may have gaps between its marks, so its centre is a mean and needn't be a level. Weight in a distant band can pull a mark far out, and the centre too.", "Densities of states are of both spins, and are converged to about 5%, except beside narrow peaks and in dips. Those at the Fermi level are averaged over about 0.1 eV, so beside a steep edge they take in its tail.", "The rest of the states lies in shells that aren't named, such as most elements' outer s, or in no orbital, as between the atoms. Most metals' empty p shells aren't projected on, so their neighbours' counts and shares take in part of that weight."], "values": {"filled_shells": {"Rh 4d": {"electrons_per_atom": 8.7, "centre_eV": -2.69, "lower_mark_eV": -5.0, "upper_mark_eV": -1.2}, "Zn 3d": {"electrons_per_atom": 10.0, "centre_eV": -7.32, "lower_mark_eV": -7.7, "upper_mark_eV": -6.8}, "Ga 4s": {"electrons_per_atom": 1.4, "centre_eV": -6.84, "lower_mark_eV": -9.2, "upper_mark_eV": -2.4}, "Ga 4p": {"electrons_per_atom": 2.6, "centre_eV": -3.7, "lower_mark_eV": -7.5, "upper_mark_eV": -0.5}}, "states_at_the_fermi_level_per_eV_per_atom": 0.44, "mean_states_per_eV_per_atom_in_ranges_from_the_fermi_level": {"−1.5 to 0 eV": 0.42, "−0.3 to 0 eV": 0.5, "0 to 0.3 eV": 0.38, "0 to 1.5 eV": 0.24}, "shares_at_the_fermi_level_percent": {"Ga 4p": 35, "Rh 4d": 31, "Ga 4s": 4, "Zn 3d": 1, "the rest": 29}, "states_at_the_fermi_level_per_eV_per_atom_of_its_element": {"Rh 4d": 0.55, "Zn 3d": 0.012, "Ga 4s": 0.066, "Ga 4p": 0.61}}, "structure": {"cell": {"a": 4.183, "c": 7.978}, "sites": [["Rh", "2c", "1/3", "2/3", 0.25], ["Zn", "4f", "1/3", "2/3", 0.5748], ["Ga", "2b", 0, 0, 0.25]], "relaxed_in": "r²SCAN", "starting_structure": "a calculated one from the Alexandria database"}, "ground_state": {"method": "r²SCAN", "program": "our DFT code", "energy_above_hull_meV_per_atom": 55, "magnetic_order": "none"}, "notes_on_the_results": {"notes": ["Within 1.5 eV of the Fermi level the density of states, per eV and atom and averaged over about 0.1 eV, is highest (0.53) at −0.15 eV. Within 1.5 eV of the Fermi level it is lowest (0.15) at +1.15 eV."]}, "run_times": {"this_property": ["Our DFT code, r²SCAN single point with density of states (8 atoms, 500 k-points, 2,916-point k-mesh for the density of states): 49 s on 4 vCPUs (Intel Xeon)."]}}